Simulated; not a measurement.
{"property": "hyperfine couplings of a paramagnetic defect, as ESR and ENDOR would see them", "host": "zinc-blende InP", "formula": "InP", "defect": "O on a site of P next to a vacancy of In", "symbol": "O_P–v_In", "charge": -1, "spin_S": "1/2", "method": "Every coupling is calculated by DFT, and not measured, in the plane-wave PAW program VASP 6.6.1 (a patched build), with the tensors as in Szász, Hornos, Marsman and Gali (Phys. Rev. B 88, 075202). Each is under its method's name: the screened hybrid HSE06; DD-PBE0, an unscreened hybrid with a share of 1/ε∞ = 0.103 of exact exchange (with ε∞ from r²SCAN in our DFT code); the meta-GGA r²SCAN; or the GGA PBEsol. With less exact exchange a trapped carrier tends to spread further. The cell has 216 sites, on r²SCAN's lattice from our DFT code, with one mean-value k-point, a cutoff of 400 eV and the PAW files In, O and P_GW. The starting structure and the spin came from an earlier search over sites, shapes and spins, in r²SCAN and HSE06 in our DFT code. HSE06 relaxed it at that spin, aiming at forces under 0.05 eV/Å. Each method was then made self-consistent at that one structure and spin, from HSE06's orbitals. To show the one k-point's error, which is probably smaller in the hybrids, PBEsol was also run on a 2×2×2 Monkhorst–Pack mesh. The contact term includes VASP's perturbative term for the core's polarisation at O, which VASP finds with a GGA's potential in every method. It leaves out the frozen core's polarisation at In and P. No quadrupole coupling is given for In, as the field gradient there depends too much on the PAW file or on spin–orbit coupling. The calculation is scalar-relativistic, with no spin–orbit coupling, and so has no g shift and no orbital term. It has no vibrations either. Nuclear spins, moments and abundances are from EasySpin's table, after Stone (IAEA INDC(NDS)-0658 and 0650).", "lab_check": "For nuclei other than transition-metal guests' own, the method passed its check against 73 measured couplings of 45 centres: HSE06's median error in a coupling's size was 7%, with 65 within 30%. DD-PBE0's was 7%, r²SCAN's 10% and PBEsol's 19%. HSE06's median error in 16 measured quadrupole couplings' sizes was 8%, and 58 of 71 centres had the point group of their source's model. Signs weren't checked, and many of the measured values were read from abstracts or from others' tables. Another 8 measured centres have no finished calculation.", "known_error": "In tests in HSE06 on a few centres, the largest coupling of the atom with the most spin changed by up to 7% in a cell twice as large (5 centres, in SiC, AlN, Si₃N₄ and HfO₂), by up to 3% with a higher cutoff and finer grids (9 centres), and by under 1% when relaxed further (10). In the first two of those tests, weaker couplings changed by up to 11% and 6%. All of those were at the Γ point. For five more centres in smaller cells of InGaZnO₄, In₂O₃ and ZnO, three of them at a mean-value point, the higher cutoff and finer grids changed none by over 4%. In narrower gaps the spin reaches further, and the errors are larger: for Se⁺ in Si, in PBEsol, 512 sites on a mesh changed the nearest Si's coupling by about 20%, and a weaker one by over a factor of two. Each PAW file was tested on a few small radicals or free ions, against all-electron X2C in PySCF in the same functional, with the coupling's operator by our own code. Each isotope below has VASP's error in a for the worst test with s-like spin, and for the worst with pure p or d spin, whose a comes from polarisation alone, where there was such a test. Those errors are percentages of the all-electron HSE06 value, and a positive one lies on the side away from zero. With p or d spin, much of r²SCAN's and PBEsol's difference from HSE06 in a is this error in the core's treatment, so b and the atoms' spins compare the functionals more fairly. The field gradients weren't tested in that way. Quadrupole couplings of B, Zn, Ga, Ge and In may be somewhat off. Searching 61 defects again, with three times the random moves, found a lower state at 7 of their 183 stable charges (4%).", "definitions": "Couplings are for H = S·A·I, with the state's whole spin S, and include the sign of the isotope's magnetic moment. The isotropic part a is the contact term. The axial part b is half of the dipolar principal value of largest size, so an axial tensor has a + 2b along its axis and a − b across it. At g = 2, 28.0 MHz splits a line by 1 mT. Vzz is the electric field gradient's principal value of largest size, and η is |Vxx − Vyy|/|Vzz|. In the methods other than HSE06, b and Vzz are from the principal values whose axes lie nearest to HSE06's. An atom's spin is the net spin, in electrons, of all the space that is nearer to it than to any other atom, so a vacancy's is shared among its neighbours. The parts by angular momentum are those within its PAW sphere, which misses much of a diffuse orbital and can take in some of a neighbour's. Places are in Å from the defect's middle. They and the axes are in the Cartesian frame of the primitive cell below. A small v is a vacancy.", "structure_in_HSE06": {"in_words": "One O lies 0.61 Å from a 4-fold site of P, with 3 In at 2.18 Å. A 4-fold site of In is empty, 3.17 Å from the O.", "atoms_as_element_x_y_z_spin": ["O -0.91 0.91 -0.91 0.00", "In -1.93 1.96 0.70 0.00", "In -1.93 -0.70 -1.97 0.00", "In 0.71 1.95 -1.95 0.00", "P 2.18 -2.24 -0.35 0.02", "P 2.19 0.35 2.24 0.02", "P -0.60 -2.49 2.49 0.75"]}, "spin_on_all_atoms_by_element": {"HSE06": {"In": 0.04, "O": 0.0, "P": 0.96}, "DD-PBE0": {"In": 0.05, "O": 0.0, "P": 0.95}, "r²SCAN": {"In": 0.03, "O": 0.0, "P": 0.97}, "PBEsol": {"In": 0.06, "O": 0.0, "P": 0.93}, "PBEsol on the mesh": {"In": 0.07, "O": 0.0, "P": 0.93}}, "isotopes": {"¹⁷O": {"I": "5/2", "γ/2π_MHz/T": -5.774, "Q_barn": -0.0256, "natural_abundance_percent": 0.038, "tests_on_radicals": {"with s-like spin": {"all_electron_a_in_HSE06_MHz": -275, "VASP's_error_percent": {"HSE06": 3, "r²SCAN": 15, "PBEsol": 6}}, "with pure p spin": {"all_electron_a_in_HSE06_MHz": -58.8, "VASP's_error_percent": {"HSE06": 5, "r²SCAN": 69, "PBEsol": 19}}, "VASP's_error_in_b_in_HSE06_percent": 2}}, "³¹P": {"I": "1/2", "γ/2π_MHz/T": 17.251, "natural_abundance_percent": 100.0, "tests_on_radicals": {"with s-like spin": {"all_electron_a_in_HSE06_MHz": 1159, "VASP's_error_percent": {"HSE06": 2, "r²SCAN": -4, "PBEsol": 3}}, "with pure p spin": {"all_electron_a_in_HSE06_MHz": 131, "VASP's_error_percent": {"HSE06": 14, "r²SCAN": -21, "PBEsol": 31}}, "VASP's_error_in_b_in_HSE06_percent": -1}}, "¹¹⁵In": {"I": "9/2", "γ/2π_MHz/T": 9.386, "Q_barn": 0.77, "natural_abundance_percent": 95.71, "tests_on_radicals": {"with s-like spin": {"all_electron_a_in_HSE06_MHz": 3007, "VASP's_error_percent": {"HSE06": -1, "r²SCAN": 1, "PBEsol": 4}}, "with pure p spin": {"all_electron_a_in_HSE06_MHz": -489, "VASP's_error_percent": {"HSE06": 8, "r²SCAN": 53, "PBEsol": 2}}, "VASP's_error_in_b_in_HSE06_percent": 2}}}, "about_the_shells": "No symmetry was imposed on the runs. The approximate point group has those of the crystal's operations that keep the nearby atoms within 0.07 Å (0.2 Å in a flexible network, if its bonds match), and the main spins and their couplings within 15%, in HSE06 or on a mesh if one was run. Spins and tensors are averaged over it, since the supercell and its k-point often have less symmetry than the defect. Where they split like nuclei by more than that, the group found is too low. A shell is the nuclei of one element that lie about as far from the defect's middle and whose principal values match within about 5% of the largest, by symmetry or by chance. Its values are their mean, and its place, neighbours and axis are those of one of them. Only the defect's own atoms, those with the most spin and the most strongly coupled are given, and none that lies nearly as close to the defect's image in the next cell. The values are for one frozen structure, whose spin can be gathered on fewer atoms than ESR finds. A real centre that hops or tunnels between like distortions shows their average, and one on another of the host's sites may differ.", "approximate_point_group": "Cs", "shells": [{"nucleus": "¹⁷O", "count": 1, "role": "the defect's own", "place_Å": "-0.91 0.91 -0.91", "from_the_nearest_atom_with_the_most_spin_Å": 4.82, "neighbours": "3 In at 2.18 Å", "spin_on_each_atom": {"HSE06": 0.001, "DD-PBE0": 0.001, "r²SCAN": 0.001, "PBEsol": 0.001, "PBEsol on the mesh": 0.001}, "isotropic_a_MHz": {"HSE06": 0.22, "DD-PBE0": 0.31, "r²SCAN": 0.3, "PBEsol": 0.45, "PBEsol on the mesh": 0.17}, "core's_part_of_a_in_HSE06_MHz": 0.08, "axial_b_MHz": {"HSE06": -0.13, "DD-PBE0": -0.13, "r²SCAN": -0.14, "PBEsol": -0.14, "PBEsol on the mesh": -0.18}, "principal_values_in_HSE06_MHz": [0.38, 0.33, -0.04], "axis_of_b_in_HSE06": "-0.16 -0.70 0.70", "quadrupole_coupling_eQVzz/h_MHz": {"HSE06": 7.27, "DD-PBE0": 7.09, "r²SCAN": 6.84, "PBEsol": 6.88, "PBEsol on the mesh": 6.98}, "η_in_HSE06": 0.03}, {"nucleus": "³¹P", "count": 1, "role": "the one with the most spin in HSE06", "place_Å": "-0.60 -2.49 2.49", "neighbours": "3 In at 2.55 Å", "spin_on_each_atom": {"HSE06": 0.754, "DD-PBE0": 0.686, "r²SCAN": 0.708, "PBEsol": 0.575, "PBEsol on the mesh": 0.587}, "spin_in_its_sphere_in_HSE06": {"s": 0.021, "p": 0.372, "d": -0.001}, "isotropic_a_MHz": {"HSE06": 283, "DD-PBE0": 227, "r²SCAN": 375, "PBEsol": 231, "PBEsol on the mesh": 234}, "axial_b_MHz": {"HSE06": 238, "DD-PBE0": 220, "r²SCAN": 223, "PBEsol": 183, "PBEsol on the mesh": 186}, "principal_values_in_HSE06_MHz": [760, 45.3, 44.3], "axis_of_b_in_HSE06": "0.60 0.57 -0.57"}, {"nucleus": "¹¹⁵In", "count": 1, "place_Å": "1.00 -3.90 3.90", "from_the_nearest_atom_with_the_most_spin_Å": 2.55, "neighbours": "4 P at 2.55 to 2.57 Å", "spin_on_each_atom": {"HSE06": 0.002, "DD-PBE0": 0.003, "r²SCAN": -0.001, "PBEsol": 0.004, "PBEsol on the mesh": 0.005}, "spin_in_its_sphere_in_HSE06": {"s": -0.004, "p": -0.007, "d": 0.009}, "isotropic_a_MHz": {"HSE06": -100, "DD-PBE0": -89.1, "r²SCAN": -85.7, "PBEsol": -71.8, "PBEsol on the mesh": -72.1}, "axial_b_MHz": {"HSE06": -1.56, "DD-PBE0": -1.49, "r²SCAN": -1.47, "PBEsol": -1.4, "PBEsol on the mesh": -1.35}, "principal_values_in_HSE06_MHz": [-103, -98.9, -98.0], "axis_of_b_in_HSE06": "0.78 0.44 -0.44"}, {"nucleus": "¹¹⁵In", "count": 2, "place_Å": "-2.00 -3.87 0.87", "from_the_nearest_atom_with_the_most_spin_Å": 2.55, "neighbours": "4 P at 2.54 to 2.58 Å", "spin_on_each_atom": {"HSE06": 0.005, "DD-PBE0": 0.006, "r²SCAN": 0.003, "PBEsol": 0.008, "PBEsol on the mesh": 0.009}, "spin_in_its_sphere_in_HSE06": {"s": -0.004, "p": -0.004, "d": 0.01}, "isotropic_a_MHz": {"HSE06": -97.5, "DD-PBE0": -86.4, "r²SCAN": -85.5, "PBEsol": -66.9, "PBEsol on the mesh": -65.8}, "axial_b_MHz": {"HSE06": 2.78, "DD-PBE0": 2.95, "r²SCAN": 1.75, "PBEsol": 3.07, "PBEsol on the mesh": 2.95}, "principal_values_in_HSE06_MHz": [-103, -97.6, -92.0]}, {"nucleus": "³¹P", "count": 2, "place_Å": "2.18 -2.24 -0.35", "from_the_nearest_atom_with_the_most_spin_Å": 3.98, "neighbours": "3 In at 2.51 to 2.53 Å", "spin_on_each_atom": {"HSE06": 0.025, "DD-PBE0": 0.032, "r²SCAN": 0.032, "PBEsol": 0.042, "PBEsol on the mesh": 0.04}, "spin_in_its_sphere_in_HSE06": {"s": 0.003, "p": 0.012}, "isotropic_a_MHz": {"HSE06": 67.9, "DD-PBE0": 69.1, "r²SCAN": 80.8, "PBEsol": 70.9, "PBEsol on the mesh": 73.1}, "axial_b_MHz": {"HSE06": 7.6, "DD-PBE0": 10.1, "r²SCAN": 9.81, "PBEsol": 13.1, "PBEsol on the mesh": 12.0}, "principal_values_in_HSE06_MHz": [83.1, 60.7, 60.0], "axis_of_b_in_HSE06": "0.73 -0.23 -0.65"}, {"nucleus": "³¹P", "count": 2, "place_Å": "-3.50 -2.37 5.33", "from_the_nearest_atom_with_the_most_spin_Å": 4.06, "neighbours": "4 In at 2.56 to 2.58 Å", "spin_on_each_atom": {"HSE06": 0.041, "DD-PBE0": 0.044, "r²SCAN": 0.044, "PBEsol": 0.047, "PBEsol on the mesh": 0.045}, "spin_in_its_sphere_in_HSE06": {"s": 0.002, "p": 0.023}, "isotropic_a_MHz": {"HSE06": 32.3, "DD-PBE0": 27.4, "r²SCAN": 38.5, "PBEsol": 28.9, "PBEsol on the mesh": 31.5}, "axial_b_MHz": {"HSE06": 15.3, "DD-PBE0": 16.6, "r²SCAN": 16.2, "PBEsol": 17.2, "PBEsol on the mesh": 16.4}, "principal_values_in_HSE06_MHz": [62.8, 17.3, 16.6], "axis_of_b_in_HSE06": "0.68 0.32 -0.65"}, {"nucleus": "³¹P", "count": 1, "place_Å": "-0.55 -5.35 5.35", "from_the_nearest_atom_with_the_most_spin_Å": 4.05, "neighbours": "4 In at 2.56 to 2.57 Å", "spin_on_each_atom": {"HSE06": 0.038, "DD-PBE0": 0.041, "r²SCAN": 0.041, "PBEsol": 0.044, "PBEsol on the mesh": 0.045}, "spin_in_its_sphere_in_HSE06": {"s": 0.002, "p": 0.022}, "isotropic_a_MHz": {"HSE06": 30.0, "DD-PBE0": 25.4, "r²SCAN": 35.5, "PBEsol": 26.8, "PBEsol on the mesh": 29.1}, "axial_b_MHz": {"HSE06": 14.4, "DD-PBE0": 15.5, "r²SCAN": 15.1, "PBEsol": 16.1, "PBEsol on the mesh": 16.3}, "principal_values_in_HSE06_MHz": [58.8, 15.9, 15.4], "axis_of_b_in_HSE06": "-0.36 -0.66 0.66"}, {"nucleus": "¹¹⁵In", "count": 2, "place_Å": "3.75 1.90 1.01", "from_the_nearest_atom_with_the_most_spin_Å": 6.36, "neighbours": "4 P at 2.53 to 2.60 Å", "spin_on_each_atom": {"HSE06": 0.007, "DD-PBE0": 0.008, "r²SCAN": 0.008, "PBEsol": 0.01, "PBEsol on the mesh": 0.01}, "spin_in_its_sphere_in_HSE06": {"s": 0.002, "p": 0.006, "d": 0.001}, "isotropic_a_MHz": {"HSE06": 34.2, "DD-PBE0": 34.7, "r²SCAN": 38.2, "PBEsol": 36.3, "PBEsol on the mesh": 46.9}, "axial_b_MHz": {"HSE06": 3.86, "DD-PBE0": 4.72, "r²SCAN": 4.82, "PBEsol": 5.83, "PBEsol on the mesh": 5.41}, "principal_values_in_HSE06_MHz": [41.9, 30.6, 30.1], "axis_of_b_in_HSE06": "-0.55 -0.54 0.63"}], "agreement_between_methods": {"about": "Each is against HSE06. The overlap is 1 − Σ|s − s′|/Σ(|s| + |s′|) over all atoms, and is 1 where their spins are the same. The counts and the mean are over the shells above that have a principal value of 5 MHz or more in HSE06, and the mean is of the changes' sizes, in the principal value whose axis lies nearest to that of HSE06's largest.", "DD-PBE0": {"overlap_of_the_atoms'_spins": 0.94, "shells_with_the_same_sign_of_a": "7 of 7", "same_strongest_shell": true, "mean_change_in_the_largest_principal_value_percent": 8}, "r²SCAN": {"overlap_of_the_atoms'_spins": 0.95, "shells_with_the_same_sign_of_a": "7 of 7", "same_strongest_shell": true, "mean_change_in_the_largest_principal_value_percent": 14}, "PBEsol": {"overlap_of_the_atoms'_spins": 0.83, "shells_with_the_same_sign_of_a": "7 of 7", "same_strongest_shell": true, "mean_change_in_the_largest_principal_value_percent": 16}}, "host_crystal": {"space_group": "F-43m", "primitive_cell_Å": ["2.9534 -2.9534 0.0000", "-2.9534 0.0000 -2.9533", "2.9534 2.9534 0.0000"], "supercell_matrix": [[-3, -6, -3], [-3, 0, 3], [-3, 0, -3]], "nearest_image_Å": 17.7}, "run_times": ["a rough start in PBEsol or PBEsol+U, an HSE06 relaxation, and the couplings in HSE06 and then in the three other methods, and in PBEsol on a mesh, in VASP (215 atoms): 18,596 s on 32 vCPUs (AMD EPYC)."]}